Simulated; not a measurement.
{"formula": "Ba2MnSi2O7", "space_group": "C2/c", "property": "orbital make-up of the electronic states", "method": {"name": "r²SCAN+U (U = 1.7 eV on Mn), with Löwdin's projections of the states", "program": "our DFT code", "known_error": "In our tests on eleven compounds of Cr to Ni, VASP's U, which acts on other orbitals than our DFT code's, gave the d states 1 to 9 points more of the valence edge, in one made the lowest empty state another band's, and moved the d states' centre up by up to 0.4 eV and the anion's p down by up to 0.6 in the five where those were compared, while another choice of orbitals often changes a share by 10 to 60% of itself."}, "notes": ["Our DFT code projects the states on free atoms' orbitals, made orthogonal by Löwdin's method, and our own script averages over energy, so counts and shares are approximate.", "A shell's centre is the mean energy of the middle 80% of its filled states, over all its element's atoms, and its marks are the means around their 10% and 90% points. Its count includes its share of the bonds, so a formally empty shell has one too.", "What a shell has below the lowest energy that is counted, as in the 2s bands of N, O and F, is left out, so its count can be short.", "Energies are from the valence-band top, and states are counted down to −12 eV, or −17 for Ba 5p. A shell may have gaps between its marks, so its centre is a mean and needn't be a level. Weight in a distant band can pull a mark far out, and the centre too.", "The U lowers the filled states of the shell that it acts on and raises the empty ones, so these figures depend on its size.", "The shares of the highest filled and the lowest empty state are means over any states that are degenerate with them. Those within 0.3 eV can differ, since a flatter band nearby can outweigh that state.", "The empty d shell of Ba is projected on for the shares, and not for the counts.", "The d shell of Ba is wide enough to take in part of the neighbours' states, so its weight in the filled states can be too high.", "These states are calculated without spin–orbit coupling, which would split Ba 5p.", "The remaining notes are on the crystal's structure and ground state.", "In our tests on oxides of divalent Mn or Ni, the gap in r²SCAN with a U was mostly too narrow, by up to 1.8 eV.", "r²SCAN+U can choose the wrong magnetic order, or give one to a crystal that really has none."], "caution": "Some of these results are doubtful; see the notes after them.", "structure": {"cell": {"a": 8.539, "b": 10.72, "c": 8.626, "beta": 111.48}, "sites": [["Ba", "8f", 0.2255, 0.0419, 0.4739], ["Mn", "4e", 0, 0.7387, 0.25], ["Si", "8f", 0.113, 0.2848, 0.1398], ["O", "4e", 0, 0.3339, 0.25], ["O", "8f", 0.0269, 0.3558, 0.962], ["O", "8f", 0.1113, 0.1348, 0.1329], ["O", "8f", 0.2026, 0.153, 0.7633]], "relaxed_in": "r²SCAN+U (U = 1.7 eV on Mn)", "starting_structure": "a calculated one from the Open Quantum Materials Database"}, "values": {"filled_shells": {"Ba 5p": {"electrons_per_atom": 5.9, "centre_eV": -11.38, "lower_mark_eV": -11.5, "upper_mark_eV": -10.6}, "Mn 3d": {"electrons_per_atom": 5.2, "centre_eV": -1.86, "lower_mark_eV": -4.5, "upper_mark_eV": -0.1}, "Si 3p": {"electrons_per_atom": 0.9, "centre_eV": -4.8, "lower_mark_eV": -7.4, "upper_mark_eV": -2.7}, "O 2p": {"electrons_per_atom": 5.3, "centre_eV": -3.24, "lower_mark_eV": -6.0, "upper_mark_eV": -1.5}}, "shares_within_0.3_eV_of_the_valence_band_top_percent": {"Mn 3d": 54, "O 2p": 40, "Ba 5d": 1, "Si 3p": 1, "the rest": 4}, "shares_within_0.3_eV_of_the_conduction_band_bottom_percent": {"Ba 5d": 9, "O 2p": 5, "Mn 3d": 2, "the rest": 85}, "shares_of_the_highest_filled_state_percent": {"Mn 3d": 52, "O 2p": 42, "Ba 5d": 1, "Si 3p": 1, "the rest": 3}, "shares_of_the_lowest_empty_state_percent": {"Ba 5d": 6, "O 2p": 3, "Mn 3d": 1, "the rest": 89}}, "ground_state": {"method": "r²SCAN+U", "program": "our DFT code", "energy_above_hull_meV_per_atom": 7, "magnetic_order": "antiferromagnetic"}, "notes_on_the_results": {"notes": ["The highest energy at which Ba 5p holds most of the states is −11.17 eV, and the next band begins 2.60 eV above that.", "The rest of the states lies in shells that aren't named, such as most elements' outer s, or in no orbital, as between the atoms. At the conduction-band bottom it is so large that the named shells are a poor description. Most metals' empty p shells aren't projected on, so their neighbours' counts and shares take in part of that weight.", "The remaining notes are on the crystal's structure and ground state.", "The crystal lies 7 meV per atom above another structure of this formula, one from OQMD in space group P-42_1m."]}, "run_times": {"this_property": ["Our DFT code, r²SCAN+U single point with density of states, 2 runs (24 atoms, 48 k-points, 567-point k-mesh for the density of states, spin-polarised): 3.3 to 3.4 min each on 16 vCPUs (AMD EPYC).", "Of these, the runs added for the analysis of the shells (methods run: r²SCAN+U) used 55 vCPU-minutes.", "Of these, the runs added for the analysis of the band edges (methods run: r²SCAN+U) used 53 vCPU-minutes.", "A calculation may also rest on runs that weren't added for it."]}}